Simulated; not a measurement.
{"formula": "MnCoRuAl", "space_group": "F-43m", "property": "plasma frequency and Fermi velocity", "method": {"name": "r²SCAN", "program": "The DFT code and BoltzTraP2 26.3.1", "known_error": "In our tests on 28 metals, its plasma frequencies missed the measured ones by 13% in the median and were mostly too high, most of all in the magnets Fe and FeSn, at 1.7 and 2.6 times the measured."}, "notes": ["BoltzTraP2 interpolated the bands from 213 irreducible k-points. The sums over the Fermi surface are at 300 K, without spin–orbit coupling, averaged over magnetic domains. The plasma frequency is Drude's, unscreened. All electrons are taken to have one mean free path λ, which isn't calculated. Correlations that make electrons heavier are left out.", "These are the figures of the magnetic order that is given, and can change much with that order.", "The remaining notes are on the crystal's structure and ground state.", "r²SCAN puts the magnetic metals Cr, Fe and Co too low in energy beside many of their compounds, so one that has been made can seem unstable, most of all where that element is among its competing phases.", "r²SCAN can give a metal moments that are too large, or that the real one lacks, and can choose the wrong order."], "caution": "The crystal's structure or ground state is in some doubt; see the notes after the results.", "values": {"plasma_frequency_eV": 3.19, "rms_fermi_velocity_1e5_m_per_s": 3.56, "resistivity_times_mean_free_path_1e-16_ohm_m2": 18.5}, "structure": {"cell": {"a": 5.863}, "sites": [["Mn", "4a", 0, 0, 0], ["Co", "4c", 0.25, 0.25, 0.25], ["Ru", "4d", 0.75, 0.75, 0.75], ["Al", "4b", 0.5, 0.5, 0.5]], "relaxed_in": "r²SCAN", "starting_structure": "a calculated one from the Open Quantum Materials Database"}, "ground_state": {"method": "r²SCAN", "program": "dft", "energy_above_hull_meV_per_atom": 47, "magnetic_order": "antiferromagnetic"}, "notes_on_the_results": {"notes": ["On their own k-mesh, these sums have 0.39 states per eV and atom at the Fermi level.", "The remaining notes are on the crystal's structure and ground state.", "In its magnetic order, a distortion strains the crystal by up to 0.8% and shifts atoms by up to 0.04 Å, which is averaged out in the structure that is given."]}, "run_times": {"this_property": ["r²SCAN single point with band energies, 3 runs (8 atoms, 864 k-points, spin-polarised): from 13 s (bands at 98 k-points) to 29 s (bands at 320 k-points) on 16 vCPUs (AMD EPYC), summing to 63 s.", "BoltzTraP2, band interpolation and Boltzmann transport, 2 runs (8 atoms, 12 bands): 6 s (98 irreducible k-points) and 7 s (213 irreducible k-points) on 4 vCPUs (AMD EPYC).", "Together these used 18 vCPU-minutes."]}}